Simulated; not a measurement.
{"formula": "EuPO4", "space_group": "P2_1/c", "property": "refractive index and optical absorption", "method": {"name": "r²SCAN by independent particles, moved to HSE06's gap, without excitons, local fields, phonons or spin–orbit coupling", "program": "dft", "known_error": "We have no test on magnets, and in our tests on 54 other crystals with direct gaps over 1.2 eV, it missed the refractive index measured below the gap by 3% on average."}, "notes": ["Spin–orbit coupling, which is left out, splits a partly filled f shell, and may change the gap and this spectrum markedly.", "The onsets share the error of HSE06's gap. We have no test on trivalent europium, whose empty 4f level may set the gap, and in our tests on three chalcogenides of divalent europium, whose gaps start from 4f levels, HSE06 was 1 to 1.5 eV narrower than the measured gap.", "Coordinates of k are in the reciprocal axes of the conventional cell.", "The remaining notes are on the crystal's structure and ground state.", "r²SCAN puts Eu's filled 4f levels too high, which narrows the gap of a compound of divalent Eu or closes it, and its volume can be 5% too small. It also binds trivalent Eu too weakly, by about 0.6 eV for each Eu atom beyond its usual error, in our test against measurement.", "Beside the open 4f shell of trivalent Ce, Eu or Yb, the gap in r²SCAN usually opens at the 4f levels, and was 4 to 8 times too narrow in our tests on five oxides.", "r²SCAN can choose the wrong magnetic order, or give one to a crystal that really has none."], "caution": "Some of these results are doubtful; see the notes after them.", "values": {"refractive_index_at_long_wavelengths": 1.91, "electronic_permittivity": 3.65, "refractive_index_at_589_nm": 2.02, "refractive_index_at_589_nm_by_polarisation": {"along b": 1.94, "nearly perpendicular to the ab plane": 2.04, "at 8° from a": 2.1}, "birefringence_at_long_wavelengths": 0.114, "birefringence_at_589_nm": 0.16, "abbe_number": 6.8, "onset_of_direct_absorption_at_1_per_μm_eV": 2.92, "onset_above_band_gap_eV": 0.03, "onset_of_direct_absorption_at_10_per_μm_eV": 3.0, "direct_absorption_at_589_nm_per_μm": 0, "efficiency_of_an_ideal_solar_cell_0.5_μm_thick_by_direct_absorption_percent": 5.6}, "structure": {"cell": {"a": 6.365, "b": 6.909, "c": 8.056, "beta": 126.37}, "sites": [["Eu", "4e", 0.1841, 0.1581, 0.2788], ["P", "4e", 0.3099, 0.6626, 0.1969], ["O", "4e", 0.1196, 0.6641, 0.6168], ["O", "4e", 0.1882, 0.5052, 0.2502], ["O", "4e", 0.3395, 0.6031, 0.0278], ["O", "4e", 0.409, 0.2122, 0.1217]], "relaxed_in": "r²SCAN", "starting_structure": "a measured one from the Crystallography Open Database"}, "ground_state": {"method": "r²SCAN", "program": "dft", "energy_above_hull_meV_per_atom": 0, "magnetic_order": "ferromagnetic"}, "notes_on_the_results": {"notes": ["Every transition is moved up by 2.51 eV, which makes the least direct gap 2.89 eV, as in HSE06. That is also its band gap.", "The transition across r²SCAN's least direct gap, at the zone-boundary point k = (0.5, 0, 0), is forbidden or nearly so: its Kane energy 2|p|²/m is under 0.01 eV. No transition at that point up to 3.0 eV higher has a mean Kane energy of 1 eV.", "The polarisations' onsets lie close together: their spread, from where one reaches 1 per μm to where all do, is 0.05 eV.", "Up to 10 eV, the mean ε₂, smoothed, has peaks of 4.4 at 3.3 eV and 0.51 at 8.6 eV.", "Sunlight (AM1.5G) offers 2.5 mA/cm² above the band gap of 2.89 eV, of which a film 500 nm thick on a mirror, with no reflection at its front, absorbs 2.4. With only the radiative loss of a perfect absorber with that gap, a film's efficiency would be 5.6%. That is as uncertain as the absorption near the edge.", "The shift exceeds the gap that it corrects, so the strength of the absorption near the edge is uncertain. Where that absorption is strong, the index is uncertain too, even at long wavelengths. In a magnet one shift for all transitions is crude, and those within an ion's own shell, which colour many such crystals, are missing. Local fields, which are strong in a molecule or a molecular ion, would lower the index most along its bonds, and can halve the birefringence. r²SCAN misplaces the f levels of Eu, so the transitions from or to them are unreliable.", "The remaining notes are on the crystal's structure and ground state.", "Its Eu has a moment of about 6 μB, which marks it as trivalent, or nearly so. The real trivalent ion has no moment in its ground state, since its orbital moment, which is left out here, cancels its spin. r²SCAN also puts its one empty majority-spin 4f level at or just above the Fermi level, which closes any real gap or makes it far too narrow."]}, "run_times": {"this_property": ["HSE06 single point with band energies (24 atoms, 24 k-points, bands at 5 k-points, spin-polarised): 1.8 min on 16 vCPUs (AMD EPYC).", "r²SCAN single point with independent-particle optics, 2 runs (24 atoms, 144 k-points, spin-polarised): 2.0 min (1 k-point for the optics, 76 empty bands) and 16 min (113 empty bands) on 16 vCPUs (AMD EPYC).", "Together these used 5.3 vCPU-hours."]}}